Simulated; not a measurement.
{"material": "amorphous Ge₃₅Te₄₆Se₁₉", "nominal_atomic_percent": {"Ge": 35.0, "Se": 19.0, "Te": 46.0}, "how_its_cells_were_made": "A learned potential (a NEP) cooled 6 melts of about 100 atoms (starting temperature 1200 K) at 0.7 K/ps, under 0.3 GPa, and another, PET-MAD, annealed them. VASP, in r²SCAN+rVV10 without spin, then relaxed each glass's atoms and volume at 0 K. The melts were cooled under a load, which was chosen to bring six trial glasses near their measured densities. So fast a quench leaves more disorder than a real glass has, and the composition may really crystallise or unmix.", "cells": 6, "density": {"method": "The volume that VASP's r²SCAN+rVV10 gave after the learned potential's quench.", "known_error": "It was about 4% under the measured density in 32 chalcogenide glasses and films.", "g_per_cm3": 5.09}, "thermal_conductivity": {"method": "Calculated by the harmonic theory of Allen and Feldman, in r²SCAN+rVV10 without spin, by our plane-wave PAW DFT code. That relaxed each cell's atoms again at its volume, to 0.003 eV/Å, and found its force constants by perturbation theory, at 300 eV and Γ. They were interpolated to 4×4×4 wavevectors, with the long-ranged forces of the Born charges. Those forces are left out in cells 4, 5 and 6, and the levels there are smeared by 0.05 eV. A mode's diffusivity sums its couplings to the others by the heat flux, and we gave that sum's delta function a Gaussian's standard deviation of 0.31 to 0.33 meV, which is four spacings of the lower half of the modes. The modes have Bose–Einstein statistics, and the structure is frozen at every temperature. Anharmonicity, the long free paths of sound waves, any electrons' heat and a film's interfaces are left out.", "known_error": "It usually reads low, and it failed its check on changes. For about 35 chalcogenide glasses and films at room temperature, it gave a median of about 0.75 of the measured value, and 0.6 to 1.15 for eight in ten. Most bulk selenides read about 0.7, as did Ge₂Sb₂Te₅, the best-measured film, while one laboratory's films and two Te-rich glasses mostly read high. It followed the changes among bulk Ge–Ga–Se glasses, but among like tellurides it did worse than assuming none. Other temperatures are unchecked, and many such glasses soften or crystallise below 600 K.", "numerical_tests": "In tests on about ten chalcogenide cells, another k-point moved the value at 300 K by up to 4%, and the recommended 500 eV by about 1% at most. Leaving out the Born charges' forces lowered it by 2 to 6%. VASP's force constants, with our own sum, gave 7% more in one cell. Twice the atoms moved GeSe₂'s by −1 ± 3%.", "at_300_k_w_per_m_k": 0.135, "its_standard_error_over_the_cells": 0.003, "by_cell_at_300_k_w_per_m_k": {"1": 0.126, "2": 0.123, "3": 0.144, "4": 0.143, "5": 0.137, "6": 0.138}, "thermal_diffusivity_at_300_k_mm2_per_s": 0.11, "by_temperature_w_per_m_k": {"100 K": 0.126, "150 K": 0.131, "200 K": 0.134, "250 K": 0.135, "300 K": 0.135, "400 K": 0.136, "500 K": 0.136, "600 K": 0.136}, "notes_on_the_results": {"cautions": ["Cell 6: Its response to a field was very uneven, or off by over 10% by the program's estimate, so it was run again without the field."]}}, "minimum_thermal_conductivity": {"method": "Cahill and Pohl's formula, for comparison, with the speeds of sound from Voigt's averages of VASP's r²SCAN+rVV10 elastic constants. For those a learned potential proposed how the ions follow a strain.", "known_error": "It reads high. For about 35 chalcogenides, the value at 300 K was a median 1.3 times the measured one, and 1.1 to 2.1 for eight in ten. Such cells' Young's moduli average about 14% under the measured ones, so the speeds are probably a little low.", "longitudinal_and_transverse_speeds_km_per_s": [2.34, 1.28], "at_300_k_w_per_m_k": 0.27, "at_high_temperature_w_per_m_k": 0.27}, "thermodynamics": {"method": "Our harmonic sums over the same r²SCAN+rVV10 modes of our DFT code, at constant volume.", "known_error": "They weren't checked against measurements. They leave out anharmonicity, expansion, the glass transition and the configurational entropy.", "heat_capacity_j_per_g_k": {"100 K": 0.19, "150 K": 0.218, "200 K": 0.231, "250 K": 0.238, "300 K": 0.242, "400 K": 0.246, "500 K": 0.248, "600 K": 0.249}, "vibrational_entropy_at_300_k_j_per_k_and_mole_of_atoms": 44.7, "zero_point_energy_mev_per_atom": 22.7}, "vibrations": {"method": "Our sums over the same harmonic r²SCAN+rVV10 modes and Allen–Feldman diffusivities of our DFT code, with the cells pooled. A participation ratio is 1 where all atoms share a mode's energy equally.", "known_error": "They weren't checked against measurements. In four cells of various glasses, VASP's wavenumbers agreed within about 5 cm⁻¹ (root mean square). So small a cell describes the lowest band poorly, and overstates a localised mode's participation ratio.", "columns": ["per cent of the modes", "their mean diffusivity in mm²/s", "per cent of the conductivity at 300 K", "their mean participation ratio at Γ", "per cent of the infrared intensity at Γ, by the Born charges of cells 1, 2 and 3"], "by_wavenumber_per_cm": {"0 to 20": [2.6, 0.501, 12.4, 0.31, 0.6], "20 to 40": [10.1, 0.266, 25.3, 0.42, 3.1], "40 to 60": [13.4, 0.194, 24.5, 0.45, 4.3], "60 to 80": [14.2, 0.142, 18.9, 0.46, 6.0], "80 to 100": [10.8, 0.096, 9.6, 0.39, 5.5], "100 to 120": [5.7, 0.046, 2.4, 0.23, 5.2], "120 to 140": [5.8, 0.029, 1.5, 0.16, 6.5], "140 to 160": [5.6, 0.02, 1.0, 0.13, 7.1], "160 to 180": [5.5, 0.017, 0.8, 0.1, 7.1], "180 to 200": [4.6, 0.016, 0.6, 0.09, 8.1], "200 to 220": [5.8, 0.017, 0.8, 0.1, 12.7], "220 to 240": [6.5, 0.02, 1.1, 0.11, 13.9], "240 to 260": [4.4, 0.013, 0.5, 0.09, 11.9], "260 to 280": [3.3, 0.008, 0.2, 0.06, 4.7], "280 to 300": [1.7, 0.005, 0.1, 0.06, 2.8], "300 to 320": [0.1, 0.001, 0.0, 0.03, 0.4]}}, "dielectric_response": {"method": "Perturbation theory in r²SCAN+rVV10 by our DFT code, on one shifted k-point, with the ions' part from the harmonic modes at Γ. One soft mode can dominate that part in a cell, so these are medians over cells 1, 2 and 3.", "known_error": "These weren't checked against measurements, and defect levels in a quenched cell's gap can inflate them. In 99 chalcogenide cells the electronic constant was a median 6% above that of a method in VASP, and the static one 9%. In cells 1, 2 and 3, the program warned that the k-points may be too few for this response.", "electronic_dielectric_constant": 12.7, "static_dielectric_constant": 21.8, "mean_born_charges_e": {"Ge": 2.16, "Se": -1.78, "Te": -0.87}}, "run_times": ["r²SCAN+rVV10 relaxation, perturbation theory with a field and Allen–Feldman sums in our DFT code, 4 runs (100 atoms): 1,493 to 3,335 s each on 16 vCPUs (AMD EPYC, Intel Xeon).", "r²SCAN+rVV10 relaxation, perturbation theory and Allen–Feldman sums in our DFT code, 3 runs (100 atoms): 897 to 991 s each on 16 vCPUs (AMD EPYC)."]}